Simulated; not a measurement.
{"formula": "YMnFeSi2", "space_group": "I-4m2", "property": "relaxed structure and formation energy", "method": {"name": "r²SCAN", "program": "dft", "known_error": "On magnetic metals in our tests, it missed measured formation enthalpies by 0.08 eV per atom and volumes by 2% on average. Its competing phases and elements may have used any of our builds. Put on one zero, their energies agreed within 0.13 meV per atom in nine of ten, but about one magnetic run in fifty ended in another state."}, "notes": ["A learned potential took the relaxation's first steps, and DFT finished it. No distortion of lower symmetry was looked for, except any that an order of spins or orbitals brings, so the crystal may be unstable against one.", "The hull is built from a list of measured and predicted phases of these elements, in the same method. Most of those were relaxed by a learned potential and then loosely by DFT, which in a few left the potential's cell as it was.", "In our tests the cohesive energies of 22 transition metals missed by 0.4 eV per atom on average, and a compound carries its elements' errors in proportion.", "The states at the Fermi level are averaged over about 0.1 eV.", "Our list of phases has no other structure of this formula, so none was compared.", "r²SCAN puts the magnetic metals Cr, Fe and Co too low in energy beside many of their compounds, so one that has been made can seem unstable, most of all where that element is among its competing phases. In our tests, the formation energies of CoSb, Co₂P, Zr₂Co, HfCo₂, FeGe, FeSi and Cr₃Si lay about 0.1 to 0.2 eV per atom above measured ones, but those of Pt's alloys with Cr or Fe (CrPt₃, FePt, FePt₃ and Fe₃Pt) lay about as far below.", "r²SCAN can give a metal moments that are too large, or that the real one lacks, and can choose the wrong order."], "caution": "Some of these results are doubtful; see the notes after them.", "values": {"formation_energy_eV_per_atom": -0.607, "energy_above_hull_meV_per_atom": 0, "cohesive_energy_eV_per_atom": 4.88, "band_gap_eV": 0.0, "states_at_fermi_level_per_eV_per_atom": 0.21, "unenhanced_sommerfeld_coefficient_mJ_per_K2_per_mol_of_atoms": 0.5, "density_g_per_cm3": 5.34, "volume_Å3_per_atom": 15.91, "magnetic_order": "antiferromagnetic", "kind_of_order_is_decided_in_this_method": true, "net_moment_μB_per_formula_unit": 0.0, "dimensions_of_bonding": 3, "is_polar": false, "nearest_neighbours_Å": {"Fe–Si": 2.4, "Mn–Si": 2.4, "Y–Si": 3.02}, "neighbours": {"Y": "8 Si at 3.02 Å, 4 Mn at 3.25 Å and 4 Fe at 3.25 Å", "Mn": "4 Si at 2.40 Å, 4 Fe at 2.77 Å and 4 Y at 3.25 Å", "Fe": "4 Si at 2.40 Å, 4 Mn at 2.77 Å and 4 Y at 3.25 Å", "Si": "2 Mn at 2.40 Å, 2 Fe at 2.40 Å, 1 Si at 2.42 Å and 4 Y at 3.02 Å"}, "shortest_distances_of_other_pairs_Å": {"Y–Y": 3.91, "Mn–Mn": 3.91, "Fe–Fe": 3.91}, "lowest_mixture_of_other_formulas": [{"formula": "Y2Mn3FeSi4", "space_group": "P-4m2", "share_of_atoms": 0.667, "formation_energy_eV_per_atom": -0.621, "structure_is_by_analogy": true}, {"formula": "YFe2Si2", "space_group": "I4/mmm", "share_of_atoms": 0.333, "formation_energy_eV_per_atom": -0.578, "structure_is_from": "the Materials Project"}], "energy_above_that_mixture_meV_per_atom": 0}, "structure": {"cell": {"a": 3.914, "c": 10.387}, "sites": [["Y", "2a", 0, 0, 0], ["Mn", "2c", 0, 0.5, 0.25], ["Fe", "2d", 0, 0.5, 0.75], ["Si", "4e", 0, 0, 0.3833]], "relaxed_in": "r²SCAN", "before_relaxation": {"source": "a calculated one from the Open Quantum Materials Database", "space_group": "I-4m2", "cell": {"a": 3.895, "c": 10.026}, "sites": [["Y", "2a", 0, 0, 0], ["Mn", "2c", 0, 0.5, 0.25], ["Fe", "2d", 0, 0.5, 0.75], ["Si", "4e", 0, 0, 0.3771]]}}, "notes_on_the_results": {"notes": ["The formation energy is relative to hcp Y (ferromagnetic in r²SCAN, unlike the real metal; the moments lower that metal by about 40 meV per Y atom), antiferromagnetic δ-Mn (lower in r²SCAN than its usual form), ferromagnetic bcc Fe and diamond Si.", "In its magnetic order, a distortion strains the crystal by up to 0.9% and shifts atoms by up to 0.05 Å, which is averaged out in the structure that is given.", "It has no gap, as the valence and conduction bands overlap, by at least 0.33 eV."]}, "run_times": {"relaxation_and_ground_state": ["The learned potential PET-OMat, first guess at the structure, which DFT may not use (5 atoms): 8 s on 4 vCPUs (AMD EPYC).", "r²SCAN single point, 29 runs: from 6 s (5 atoms, 400 k-points, light settings) to 29 s (10 atoms, 200 k-points, spin-polarised, light settings) on 4 vCPUs (AMD EPYC), summing to 7.6 min.", "r²SCAN single point, 8 runs (spin-polarised): from 11 s (10 atoms, 288 k-points, light settings) to 22 s (10 atoms, 588 k-points) on 16 vCPUs (AMD EPYC), summing to 2.1 min.", "r²SCAN relaxation, 5 runs (5 atoms, 512 k-points): from 11 s (2 steps) to 35 s (spin-polarised, 8 steps) on 4 vCPUs (AMD EPYC), summing to 1.8 min.", "r²SCAN relaxation, 4 runs (spin-polarised): from 13 s (5 atoms, 1,125 k-points, 5 steps) to 33 s (10 atoms, 256 k-points, 8 steps) on 16 vCPUs (AMD EPYC), summing to 78 s.", "r²SCAN single point with band energies, 3 runs (10 atoms, 588 k-points, spin-polarised): from 19 s (bands at 15 k-points) to 50 s (bands at 432 k-points) on 16 vCPUs (AMD EPYC), summing to 93 s.", "Together these used 2.0 vCPU-hours."]}}